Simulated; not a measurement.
{"formula": "WOBr4", "space_group": "I4", "property": "dielectric response", "method": {"name": "r²SCAN perturbation theory for the field, and r²SCAN+rVV10 finite displacements for the vibrations, at 0 K", "program": "dft", "known_error": "In our tests against measurements, in r²SCAN, electronic permittivities over 5, in transition metals' compounds, were typically 16% too high (12 crystals), and static ones under 20 in those compounds were 13% off (10, mostly measured at room temperature)."}, "notes": ["In our tests on crystals that have gaps under 1.5 eV and no Pb or Bi, the electronic permittivity was up to 40% off.", "The indices and the reflectance, at normal incidence, hold well below the gap and above the vibrations, and the polarisability is by Clausius and Mossotti's relation. A single permittivity is a mean over directions, and the single index and the reflectance follow from the mean electronic permittivity. The principal indices are listed lowest first, and the birefringence is their spread.", "Tensors have x along a and y in the plane of a and b, and a Born tensor is that of the atom at its site's listed position, with a row for each direction of the field.", "The listed frequencies are harmonic, at Γ and transverse, with each degenerate set given once. Stability away from Γ wasn't calculated.", "The static permittivity is for a cell that keeps its shape, so it leaves out any part from a piezoelectric strain.", "The values leave out spin–orbit coupling.", "The remaining notes are on the crystal's structure and ground state.", "The gap of a halide in r²SCAN+rVV10 is typically 25 to 35% too narrow, by our tests.", "With spin–orbit coupling a gap in r²SCAN+rVV10 is usually too narrow, so it needn't be nearer the real one than the gap without."], "caution": "Some of these results are doubtful; see the notes after them.", "structure": {"cell": {"a": 9.03, "c": 3.85}, "sites": [["W", "2a", 0, 0, 0], ["O", "2a", 0, 0, 0.4557], ["Br", "8c", 0.0715, 0.7388, 0.9377]], "relaxed_in": "r²SCAN+rVV10", "starting_structure": "a calculated one from the Materials Project"}, "values": {"static_permittivity": 9.0, "electronic_permittivity": 6.06, "ionic_permittivity": 2.94, "refractive_index": 2.46, "principal_refractive_indices": [2.309, 2.535, 2.535], "birefringence": 0.226, "reflectance_below_the_gap": 0.178, "electronic_polarisability_Å3_per_formula_unit": 23.5, "static_permittivity_tensor": [[9.41, 0, 0], [0, 9.41, 0], [0, 0, 8.16]], "electronic_permittivity_tensor": [[6.43, 0, 0], [0, 6.43, 0], [0, 0, 5.33]], "born_charges_e": [{"site": "W", "mean": 6.88, "tensor": [[6.58, -0.29, 0], [0.29, 6.58, 0], [0, 0, 7.5]]}, {"site": "O", "mean": -2.63, "tensor": [[-0.72, 0.09, 0], [-0.09, -0.72, 0], [0, 0, -6.45]]}, {"site": "Br", "mean": -1.06, "tensor": [[-0.64, 0.59, 0.05], [0.49, -2.29, -0.21], [-0.01, -0.03, -0.26]]}], "infrared_active_frequencies_cm-1": [63, 84, 97, 116, 233, 238, 353, 734], "permittivity_that_each_adds": [0.0, 0.01, 0.56, 0.38, 1.33, 0.0, 0.09, 0.55], "other_optical_frequencies_cm-1": [70, 138, 193], "highest_polar_longitudinal_frequency_cm-1": 841}, "ground_state": {"method": "r²SCAN+rVV10", "program": "dft", "energy_above_hull_meV_per_atom": 0, "magnetic_order": "none"}, "notes_on_the_results": {"notes": ["The least direct gap is only 1.27 eV in r²SCAN+rVV10, whose gaps are usually too narrow, so the electronic permittivity and the figures that grow with it may be too large. In our tests r²SCAN's ε∞ was 7% above measurement in GaAs, but 29% in Cu₂O, whose band edge has d states.", "Of the 2.94 that the ions add to the mean permittivity, 1.33 comes from the vibration at 233 cm⁻¹ (kinetic energy 63% Br and 37% W), 0.56 from that at 97 cm⁻¹ (76% Br and 21% W) and 0.55 from that at 734 cm⁻¹ (95% O). The polar vibrations' mean frequency, weighted by what each adds and taken over inverse squares, is 160 cm⁻¹.", "The lowest optical vibration's kinetic energy is 100% Br, and the highest one's 95% O."]}, "run_times": {"this_property": ["r²SCAN+rVV10 finite-difference Γ-point phonons with their ground state (6 atoms, 160 k-points): 21 s on 16 vCPUs (AMD EPYC).", "r²SCAN DFPT permittivity and Born charges with their ground state (6 atoms, 160 k-points, further k-points of its own for the field's response): 9 s on 16 vCPUs (AMD EPYC).", "Together these used 8.0 vCPU-minutes."]}}